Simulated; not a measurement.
{"formula": "Ca2CuO3", "space_group": "Immm", "property": "relaxed structure and ground state", "method": {"name": "LDA", "program": "dft", "in_general": "The crystal is relaxed with density functional theory in a plane-wave PAW code, using LDA, the local density approximation, with spin. DFT starts from a learned potential's guess (PET-MAD or PET-OMat) where that lies near the starting structure, and from the starting structure too where the guess goes far. A few collinear magnetic orders are tried wherever a moment survives, and the relaxation keeps the starting symmetry unless such an order lowers it. All this is at 0 K, for perfectly ordered crystals, without zero-point energy, spin–orbit coupling, a Hubbard U or long-range dispersion forces.", "caveats": ["The ground state's runs didn't search the filling of the open d or f shell, so a state of lower energy, perhaps with a gap, may have been missed.", "Its PAW files were made for PBE, and in tests two programs' LDA formation energies typically differed by 0.01 eV per atom, and by 0.02 in oxides."]}, "structure": {"cell": {"a": 3.181, "b": 3.727, "c": 11.866}, "sites": [["Ca", "4i", 0, 0, 0.3509], ["Cu", "2a", 0, 0, 0], ["O", "2d", 0.5, 0, 0.5], ["O", "4i", 0, 0, 0.1604]], "relaxed_in": "LDA", "starting_structure": "a measured one from the Crystallography Open Database", "before_relaxation": {"space_group": "Immm", "cell": {"a": 3.259, "b": 3.779, "c": 12.239}, "sites": [["Ca", "4i", 0, 0, 0.35], ["Cu", "2a", 0, 0, 0], ["O", "2d", 0.5, 0, 0.5], ["O", "4i", 0, 0, 0.16]]}}, "values": {"volume_Å3_per_atom": 11.73, "density_g_per_cm3": 4.52, "formation_energy_eV_per_atom": -2.523, "band_gap_eV": 0.0, "magnetic_order": "antiferromagnetic", "net_spin_moment_μB_per_formula_unit": 0.0, "largest_atomic_spin_moment_μB": 0.11}, "measured": ["Measured at an unlisted temperature: a = 3.259 Å, b = 3.779 Å and c = 12.239 Å (Teske and Müller-Buschbaum, Zeitschrift für anorganische und allgemeine Chemie, 1971; COD 2002257). The relaxed volume is 6.7% smaller. In the measured cell, the relaxed fractional coordinates put every atom within 0.02 Å of its measured place."], "notes_on_the_results": {"notes": ["Relaxed Ca₂CuO₃: space group Immm, 6 atoms in the primitive cell, 11.73 Å³ per atom, 4.52 g/cm³", "Neighbours: Ca has 7 O (1 at 2.26, 2 at 2.38 and 4 at 2.45 Å). Cu has 4 O (2 at 1.86 and 2 at 1.90 Å) [CuO₄ square]. O1 has 2 Cu at 1.86 Å (180° apart) and 4 Ca at 2.38 Å. O2 has 1 Cu at 1.90 Å and 5 Ca (1 at 2.26 and 4 at 2.45 Å). The shortest Ca–Cu distance is 3.02 Å, Ca–Ca 3.18 Å and Cu–Cu 3.18 Å.", "Formation energy: −2.523 eV per atom, from fcc Ca (space group Fm-3m), fcc Cu (space group Fm-3m) and O₂ molecules.", "Magnetism: undecided, since the lowest states are too close to rank with confidence. The results here are for one of them, which is antiferromagnetic, with no net moment. Spins are opposed in all of the Cu–Cu pairs at 3.18 Å and in all at 3.73 Å. The spins form alternating (110) layers, 2.4 Å apart. The pairs that O bridges at over 140° are Cu–O–Cu at 3.73 Å (180°), all opposed. The moments within atomic spheres, whose radii are about 0.4 of each atom's shortest bond and so grow with it, are Cu ±0.11 μB.", "This is the lowest state found from six collinear starts. On the structure relaxed from parallel spins, rougher runs with fewer k-points give the states these energies in meV per Cu, by the share of Cu–Cu pairs that are opposed: this order (all at 3.18 Å and all at 3.73 Å), −2.3; no moments, 0. With the full k-points, and relaxed only where that promised a gain, this state lies 0.8 meV per Cu below the state without moments. Relaxing this order promised next to no gain, so its structure is the one to which the parallel start relaxed.", "Band gap (LDA): none, as the valence and conduction bands overlap, by at least 0.05 eV. The density of states at the Fermi level, averaged over about 0.1 eV, is 0.05 per eV per atom."]}, "run_times": {"this_calculation": ["LDA single point, 10 runs: from 3 s (6 atoms, 144 k-points, spin-polarised) to 8 s (6 atoms, 1,536 k-points) on 4 vCPUs (AMD EPYC), summing to 61 s.", "LDA single point (12 atoms, 800 k-points, spin-polarised): 13 s on 16 vCPUs (AMD EPYC).", "LDA relaxation (6 atoms, 576 k-points, 6 steps): 8 s on 4 vCPUs (AMD EPYC).", "LDA single point with band energies, 2 runs (12 atoms, 800 k-points, spin-polarised): 13 s (bands at 30 k-points) and 16 s (bands at 428 k-points) on 16 vCPUs (AMD EPYC).", "Together these used 16 vCPU-minutes."]}}